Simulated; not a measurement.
{"formula": "Yb2(SeO4)3", "space_group": "P2_1/c", "property": "orbital make-up of the electronic states", "method": {"name": "r²SCAN, with Löwdin's projections of the states", "program": "our DFT code", "known_error": "In our tests on 61 crystals, our DFT code and VASP agreed within 0.05 eV on a centre and 1 point on a share nine times in ten, but another choice of orbitals often changes a share by 10 to 60% of itself, and typically moves a centre by 0.1 eV, or by 0.3 for an early metal's d and 0.7 for a metal's p."}, "notes": ["Our DFT code projects the states on free atoms' orbitals, made orthogonal by Löwdin's method, and our own script averages over energy, so counts and shares are approximate.", "A shell's centre is the mean energy of the middle 80% of its filled states, over all its element's atoms, and its marks are the means around their 10% and 90% points. Its count includes its share of the bonds, so a formally empty shell has one too.", "What a shell has below the lowest energy that is counted, as in the 2s bands of N, O and F, is left out, so its count can be short.", "Energies are from the valence-band top, and states are counted down to −12 eV. A shell may have gaps between its marks, so its centre is a mean and needn't be a level. Weight in a distant band can pull a mark far out, and the centre too.", "The shares of the highest filled and the lowest empty state are means over any states that are degenerate with them. Those within 0.3 eV can differ, since a flatter band nearby can outweigh that state.", "The rest of the states lies in shells that aren't named, such as most elements' outer s, or in no orbital, as between the atoms. Most metals' empty p shells aren't projected on, so their neighbours' counts and shares take in part of that weight.", "The d shell of Yb is wide enough to take in part of the neighbours' states, so its weight in the filled states can be too high.", "These states are calculated without spin–orbit coupling, which would split Se 4p and Yb 4f.", "The remaining notes are on the crystal's structure and ground state.", "r²SCAN binds trivalent Yb too weakly, by about 0.6 eV for each Yb atom beyond its usual error, and divalent YbCl₂ by 0.4, in our tests against measurement. It also puts Yb's filled 4f levels too high, which narrows the gap of a compound of divalent Yb or closes it.", "Beside the open 4f shell of trivalent Ce, Eu or Yb, the gap in r²SCAN usually opens at the 4f levels, and was 4 to 8 times too narrow in our tests on five oxides.", "With spin–orbit coupling a gap in r²SCAN is usually too narrow, so it needn't be nearer the real one than the gap without.", "r²SCAN can choose the wrong magnetic order, or give one to a crystal that really has none."], "caution": "The crystal's structure or ground state is in some doubt; see the notes after the results.", "values": {"filled_shells": {"Yb 5d": {"electrons_per_atom": 1.1, "centre_eV": -3.37, "lower_mark_eV": -7.6, "upper_mark_eV": -1.2}, "Yb 4f": {"electrons_per_atom": 13.0, "centre_eV": -1.23, "lower_mark_eV": -2.3, "upper_mark_eV": -0.2}, "Se 4p": {"electrons_per_atom": 1.4, "centre_eV": -5.67, "lower_mark_eV": -6.1, "upper_mark_eV": -3.8}, "O 2p": {"electrons_per_atom": 4.9, "centre_eV": -2.37, "lower_mark_eV": -6.1, "upper_mark_eV": -0.6}}, "shares_within_0.3_eV_of_the_valence_band_top_percent": {"Yb 4f": 80, "O 2p": 19, "the rest": 1}, "shares_within_0.3_eV_of_the_conduction_band_bottom_percent": {"Yb 4f": 92, "O 2p": 6, "the rest": 1}, "shares_of_the_highest_filled_state_percent": {"Yb 4f": 70, "O 2p": 28, "the rest": 1}, "shares_of_the_lowest_empty_state_percent": {"Yb 4f": 94, "O 2p": 4, "the rest": 1}, "other_spins_edge_below_the_valence_band_top_eV": 0.37, "other_spins_edge_above_the_conduction_band_bottom_eV": 3.48, "top_and_bottom_have_opposite_spins": false}, "structure": {"cell": {"a": 9.26, "b": 9.548, "c": 15.748, "beta": 124.87}, "sites": [["Yb", "4e", 0.1324, 0.0317, 0.3848], ["Yb", "4e", 0.3681, 0.0327, 0.1158], ["Se", "4e", 0.0389, 0.747, 0.5057], ["Se", "4e", 0.245, 0.124, 0.848], ["Se", "4e", 0.4663, 0.6184, 0.8568], ["O", "4e", 0.0169, 0.6282, 0.9281], ["O", "4e", 0.0296, 0.6895, 0.0992], ["O", "4e", 0.065, 0.031, 0.7775], ["O", "4e", 0.1203, 0.1348, 0.0637], ["O", "4e", 0.2017, 0.2087, 0.3254], ["O", "4e", 0.2283, 0.6693, 0.5551], ["O", "4e", 0.3337, 0.0906, 0.9704], ["O", "4e", 0.3362, 0.6052, 0.8958], ["O", "4e", 0.3305, 0.0803, 0.5486], ["O", "4e", 0.3846, 0.084, 0.8199], ["O", "4e", 0.3996, 0.5076, 0.7623], ["O", "4e", 0.4614, 0.7218, 0.3177]], "relaxed_in": "r²SCAN", "starting_structure": "a calculated one from the Materials Project"}, "ground_state": {"method": "r²SCAN", "program": "our DFT code", "energy_above_hull_meV_per_atom": 0, "magnetic_order": "ferromagnetic", "kind_of_order_is_decided_in_this_method": false}, "notes_on_the_results": {"notes": ["The remaining notes are on the crystal's structure and ground state.", "The magnetic order is undecided, since the lowest states are too close to rank with confidence.", "The ground state's band edges weren't searched for again with spin–orbit coupling, so its gap with that may be too wide."]}, "run_times": {"this_property": ["Our DFT code, r²SCAN single point with density of states, with its SCF unconverged (68 atoms, 36 k-points, 180-point k-mesh for the density of states, spin-polarised): 12 min on 16 vCPUs (AMD EPYC).", "Our DFT code, r²SCAN single point with density of states (68 atoms, 36 k-points, 180-point k-mesh for the density of states, spin-polarised): 23 min on 32 vCPUs (AMD EPYC).", "Together these used 15 vCPU-hours."]}}